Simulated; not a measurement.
{"formula": "TlCrPuO6", "space_group": "P-31c", "property": "magnetic ground state among collinear orders", "method": {"name": "r²SCAN", "program": "dft", "known_error": "On compounds of Ce, Yb and the actinides in our tests, it told rightly whether a magnet has a net moment or is an antiferromagnet in 29 of 41, and gave moments to 30 of 43 that have no magnetic order."}, "notes": ["The moments are spins alone, and a site's is that within a sphere whose radius is about 0.4 of its atom's shortest bond.", "The values with spin–orbit coupling rest on a further run, with no atom moved and the spins started along c. All the others leave it out. A small change in an actinide's spin doesn't show that the coupling matters little.", "A partly filled 5f shell has several states in r²SCAN, and a calculation can end in one that is up to 0.1 eV per atom above the lowest, with another gap and another ranking of the magnetic orders.", "The moments on plutonium are the spins alone, without the orbital moment, which opposes the spin and is usually as large or larger. The real moments on plutonium, and their order, may be quite different, or they may vanish.", "r²SCAN puts the filled 5f levels of plutonium too high and the empty ones too low, so the real gap may be much wider than r²SCAN's, as it was by 1.5 to 2 eV in our tests of three dioxides."], "caution": "Some of these results are doubtful; see the notes after them.", "structure": {"cell": {"a": 5.294, "c": 9.435}, "sites": [["Tl", "2b", 0, 0, 0], ["Cr", "2c", "1/3", "2/3", 0.25], ["Pu", "2d", "2/3", "1/3", 0.25], ["O", "12i", 0.0179, 0.3648, 0.1366]], "relaxed_in": "r²SCAN", "starting_structure": "a calculated one from the Alexandria database"}, "values": {"magnetic_order": "ferromagnetic", "kind_of_order_is_decided_in_this_method": false, "net_moment_μB_per_formula_unit": 5.0, "magnetisation_T": 0.51, "site_moments_μB": {"Cr": 2.14, "Pu": 2.4, "O": -0.08}, "with_spin_orbit": {"sizes_of_spin_moments_μB": {"Cr": 2.15, "Pu": 2.21}, "net_spin_moment_μB_per_formula_unit": 4.89}, "without_it_on_the_same_k_points": {"sizes_of_spin_moments_μB": {"Cr": 2.14, "Pu": 2.4}, "net_spin_moment_μB_per_formula_unit": 5.0}, "list_of_orders": [{"order": "parallel spins", "energy_meV_per_magnetic_atom": 0}, {"order": "spins opposed in none of the Cr–Pu pairs at 3.06 Å, half at 4.72 Å and none at 6.11 Å", "energy_meV_per_magnetic_atom": 0.1}, {"order": "spins opposed in none of the Cr–Pu pairs at 3.06 Å, all at 4.72 Å and none at 6.11 Å", "energy_meV_per_magnetic_atom": 0.2}, {"order": "spins opposed in 1/3 of the Cr–Pu pairs at 3.06 Å, none at 4.72 Å and 2/3 at 6.11 Å", "energy_meV_per_magnetic_atom": 29}, {"order": "spins opposed in all of the Cr–Pu pairs at 3.06 Å, none at 4.72 Å and all at 6.11 Å (1.9 μB on Pu)", "energy_meV_per_magnetic_atom": 132}, {"order": "Cr opposed to Pu (spins opposed in all of the Cr–Pu pairs at 3.06 Å, all at 4.72 Å and all at 6.11 Å) (1.8 μB on Pu)", "energy_meV_per_magnetic_atom": 137}]}, "ground_state": {"method": "r²SCAN", "program": "dft", "energy_above_hull_meV_per_atom": 176}, "notes_on_the_results": {"notes": ["A run with spin–orbit coupling can settle in several states, so it was started both afresh and from the saved density of a run without the coupling. The start from the density gives the values with the coupling, since it ended 146 meV per Pu atom below the fresh start, which had a gap of 0.07 eV. These starts can't rule out a still lower state. Each run that read the density was on the DFT code, and its time includes a repeat of the run that saved it.", "By their coarse meshes of k-points, the list's energies can be several meV off.", "The magnetic order is undecided, since the lowest states are too close to rank with confidence. One of them has opposed spins and no net moment, and the values are for another.", "This is the lowest state found from 16 collinear starts. The list's distances and energies, per Cr or Pu atom, are from rougher runs with fewer k-points, on the structure relaxed from parallel spins. The gap depends on the order: in r²SCAN and on the same k-points, another state, with opposed spins and no net moment, has a gap that is 0.07 eV wider. In the rougher runs, an opposed order at +0.2 meV per Cr or Pu atom has a gap in r²SCAN that is 0.14 eV wider than parallel spins'. The list leaves out further states, from +29 up."]}}